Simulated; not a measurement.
{"formula": "CaSc2O4", "space_group": "Cmcm", "property": "point defect", "of": {"defect": "interstitial Sc"}, "method": {"name": "HSE06 supercell at one k-point, with the atoms held where r²SCAN left them after a search in PBEsol, and corrected for its size", "program": "VASP 6.6.1, with our DFT code for the band gap and the permittivities, and pydefect 0.10.1 for the correction"}, "notes": ["Charges from +3 to +1 were calculated, in a supercell of 98 atoms whose images lie 10.3 Å apart. There, at one mean-value k-point, away from Γ, VASP relaxed six defect structures with PBEsol, and then, with r²SCAN, the best at each charge that the defect held. A relaxation stops, often at its first step in the second functional, once it is predicted to gain under 4 meV more in the first or 8 meV in the second, and that gain is counted. One that runs out of steps may have up to 50 meV left. The size correction (after Kumagai and Oba) uses a static permittivity of 18 to 23 by axis.", "Where Sc has a partly filled d or f shell, its levels are less sure, since its structures and spins come from semilocal functionals, and a hybrid too can misplace such a shell.", "Only its likeliest places were calculated, so a lower one may have been missed. Only the nearest neighbours are listed, so longer bonds may be left out.", "The remaining notes are on the crystal's structure and ground state.", "The gap in r²SCAN is typically 20 to 30% too narrow, by our tests."], "caution": "Some of these results are doubtful; see the notes after them.", "structure": {"cell": {"a": 3.111, "b": 10.277, "c": 10.363}, "sites": [["Ca", "4c", 0, 0.1121, 0.25], ["Sc", "8f", 0, 0.3663, 0.0724], ["O", "4a", 0, 0, 0], ["O", "4c", 0, 0.4505, 0.25], ["O", "8f", 0, 0.2657, 0.61]], "relaxed_in": "r²SCAN", "starting_structure": "a calculated one from the Alexandria database"}, "values": {"host_band_gap_eV": 4.49, "stable_charges": null, "transition_levels": [{"charges": "+3/+2", "above_valence_band_eV": null, "below_conduction_band_eV": null}, {"charges": "+2/+1", "above_valence_band_eV": null, "below_conduction_band_eV": null}, {"charges": "+1/0", "above_valence_band_eV": null, "below_conduction_band_eV": null}]}, "ground_state": {"method": "r²SCAN", "program": "our DFT code", "energy_above_hull_meV_per_atom": 16, "magnetic_order": "none"}, "notes_on_the_results": {"notes": ["VASP then ran HSE06 on two of the defect's structures and on the perfect cell, with the atoms held. Those are the states that were stable in r²SCAN or might become so, with any other spin that lay lowest in PBEsol but that neither of the two could hold, and the hybrid hasn't tested any other charge. The valence-band top is the perfect cell's highest level, moved by r²SCAN's step from its k-point to the true top, and the gap of 4.5 eV is HSE06's by our DFT code.", "As the Fermi level rises through the gap, the defect's charge seems to go from +3 to +2, then +1, then 0. (+3/+2) isn't settled: at a charge of +2, the study in r²SCAN, with self-interaction taken out, traps its electron, and the hybrid binds it less than that study does, and by under 0.6 eV if at all, on a structure from that study. (+2/+1) isn't settled: at a charge of +2, the study in r²SCAN, with self-interaction taken out, traps its electron, and the hybrid binds it less than that study does, and by under 0.6 eV if at all, on a structure from that study. (+1/0) isn't settled: at a charge of +1, a further electron may well be held like the one before it, but this method can't show by how much. It isn't known whether the defect can turn negative.", "Counting from the valence-band top, the study from r²SCAN's energies, in the same gap, has (+3/+2) at 4.02 eV; (+2/+1) not settled; (+1/0) not settled. That study's energy at a charge of +2 isn't plain r²SCAN's, whose self-interaction tends to spread a carrier. The trapped electron's energy is taken from its orbital, as calculated in the same structure without that carrier. Not all of that study's levels are settled.", "At a charge of +3, it has 4 O at 1.89 to 1.92 Å.", "With self-interaction taken out, the study in r²SCAN traps an electron 0.46 eV from the conduction-band bottom, at a charge of +2. Methods can differ by half an eV or more on such a carrier, even on one structure.", "These further numbers aren't settled. A state at a charge of +2 isn't counted, since a carrier is bound less than in r²SCAN with its self-interaction taken out. If it is counted, then by HSE06's own states, at +3 and +2, (+3/+2) lies 0.15 eV below the conduction-band bottom. The energy of so spread an electron depends on the cell. At its one k-point, the perfect crystal's lowest empty level lies 0.26 eV above the conduction-band bottom, and the electron gains up to 0.11 eV by exchange with itself.", "HSE06 often makes so wide a gap too narrow, by a few tenths of an eV or, in the widest, by over 2 eV, so levels may lie further from one edge or both than is given, and one just inside the true gap may be missed.", "The remaining notes are on the crystal's structure and ground state.", "The crystal lies 16 meV per atom above another structure of this formula, a measured one (COD 1528585) in space group Pnma."], "on_the_method": {"known_error": "This sort of defect wasn't checked systematically, but donors' levels deeper than 0.1 eV were 0.3 eV from measured ones on average, and anion vacancies' 0.5 eV."}}, "run_times": {"this_property": ["Our DFT code, r²SCAN single point (14 atoms, 80 k-points): 13 s on 4 vCPUs (AMD EPYC).", "Our DFT code, HSE06 single point (14 atoms, 48 k-points): 42 s on 16 vCPUs (AMD EPYC).", "Our DFT code, r²SCAN single point with band energies (14 atoms, 108 k-points, bands at 4 k-points): 12 s on 4 vCPUs (AMD EPYC).", "Our DFT code, r²SCAN DFPT Γ-point phonons, permittivity and Born charges with their ground state (14 atoms, 80 k-points, further k-points of its own for the field's response): 26 s on 16 vCPUs (AMD EPYC).", "pydefect, finite-size charge corrections, 15 runs: 2 to 4 s each on 4 vCPUs (AMD EPYC), summing to 43 s.", "Its runs, timed or not, include those on the perfect crystal, and the semilocal search for the defect's structures."]}}